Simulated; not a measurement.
{"formula": "Ba3MnN3", "space_group": "P6_3/m", "property": "vacancy", "of": {"defect": "Mn vacancy", "charge": 0}, "method": {"name": "r²SCAN supercell, relaxed in a fixed cell", "program": "dft", "known_error": "In 25 pure metals the vacancy's energy was 0.3 eV from the measured one on average and up to 1.1 eV off; no alloy or metallic compound was checked, and of magnetic compounds only two oxides, whose O vacancies were 0.3 and 0.9 eV too high."}, "notes": ["The remaining notes are on the crystal's structure and ground state.", "r²SCAN can give a metal moments that are too large, or that the real one lacks, and can choose the wrong order."], "caution": "The crystal's structure or ground state is in some doubt; see the notes after the results.", "structure": {"cell": {"a": 8.192, "c": 5.48}, "sites": [["Ba", "6h", 0.3626, 0.0834, 0.25], ["Mn", "2c", "1/3", "2/3", 0.25], ["N", "6h", 0.1331, 0.6829, 0.25]], "relaxed_in": "r²SCAN", "starting_structure": "a calculated one from the Materials Project"}, "values": {"formation_energy_with_its_atom_put_in_its_element_eV": null, "element_as": null, "change_of_net_moment_muB": null}, "ground_state": {"method": "r²SCAN", "program": "dft", "energy_above_hull_meV_per_atom": 0, "magnetic_order": "antiferromagnetic"}, "notes_on_the_results": {"notes": ["Its energy isn't settled. The crystal itself has a lower form, into which the defect lets it relax. With the atom put back, the supercell of 56 atoms relaxes to 5 meV per atom under the crystal, or 0.26 eV in all. There Ba has moved furthest, by 0.06 Å, and to within 0.1 Å the space group is P6_3/m. In a metal, so small a gain may come from the sampling of k-points. It changes the moments of atoms over 5.5 Å away by up to 0.6 μB, so the supercell has left the crystal's magnetic state. In a supercell of 56 atoms that repeats every 9.9 Å, the calculation gave 3.96 eV for the vacancy, against antiferromagnetic δ-Mn (space group Im-3m, lower in r²SCAN than its usual form). The vacancy is set against the supercell relaxed without it, which lies 0.26 eV under the undistorted crystal. The cell's net moment changed by 4.78 μB. A lone vacancy's energy in this crystal may be very different, so nothing here counts as a value. A learned potential (PET-OMat) gave DFT its first guess.", "The remaining notes are on the crystal's structure and ground state.", "Without a U, r²SCAN may turn an insulating nitride with moments into a metal: in our tests HSE06 opened a gap of over 0.3 eV in 12 of 40 such metals."]}, "run_times": {"this_property": ["The learned potential PET-OMat, relaxations of a supercell with a vacancy (55 atoms, 1 defect position): 64 s on 16 vCPUs (AMD EPYC).", "r²SCAN relaxation in a fixed cell, 4 runs (18 k-points, spin-polarised): from 5.3 min (55 atoms, 13 steps) to 7.7 min (55 atoms, 15 steps) on 16 vCPUs (AMD EPYC), summing to 24 min.", "r²SCAN single point, 4 runs (spin-polarised): from 2.0 min (14 atoms, 480 k-points) to 20 min (56 atoms, 120 k-points) on 16 vCPUs (AMD EPYC), summing to 36 min.", "r²SCAN single point (14 atoms, 72 k-points, spin-polarised): 4.3 min on 4 vCPUs (AMD EPYC).", "Together these used 17 vCPU-hours.", "Its runs, timed or not, include those on the perfect crystal, but not any shared ones behind its element's energy."]}}